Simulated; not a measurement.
{"formula": "CsBiMo2O8", "space_group": "P-3", "property": "lattice thermal conductivity", "of": {"temperature_K": 300}, "method": {"name": "the phonons' Boltzmann equation by relaxation times, with three-phonon and isotope scattering, and wave-like tunnelling between branches, on forces from r²SCAN", "program": "The DFT code and phono3py 4.13, with our own scripts for the force constants", "known_error": "In our tests near 300 K, some in PBEsol, crystals that were too anharmonic for this method or had imaginary modes came out at 0.3 to 4 times the measured value."}, "notes": ["The crystal is taken as perfectly ordered, and any mixing of its elements on one kind of site, as in a solid solution, would usually lower the conductivity, and greatly if their masses differ widely.", "An element's sites are numbered in the order in which the structure lists them.", "Wavevectors q are in the reciprocal axes of the conventional cell.", "The vibrations are calculated without spin–orbit coupling, which can shift them with such heavy atoms.", "The remaining notes are on the crystal's structure and ground state.", "With spin–orbit coupling a gap in r²SCAN is usually too narrow, so it needn't be nearer the real one than the gap without."], "caution": "Some of these results are doubtful; see the notes after them.", "values": {"conductivity_W_per_m_K": null}, "structure": {"cell": {"a": 6.028, "c": 8.326}, "sites": [["Cs", "1a", 0, 0, 0], ["Bi", "1b", 0, 0, 0.5], ["Mo", "2d", "1/3", "2/3", 0.2584], ["O", "2d", "1/3", "2/3", 0.0518], ["O", "6g", 0.1354, 0.3454, 0.3261]], "relaxed_in": "r²SCAN", "starting_structure": "a calculated one from the Alexandria database"}, "ground_state": {"method": "r²SCAN", "program": "dft", "energy_above_hull_meV_per_atom": 29, "magnetic_order": "none"}, "notes_on_the_results": {"notes": ["The conductivity isn't settled, since the fitted force constants give imaginary phonons, among them one of 7i cm⁻¹ at q = (1/2, 0, 1/3) (in the Brillouin zone of P-3), moving the atoms mostly perpendicular to c, with 38% of its kinetic energy on O (33% on O2), 33% on Cs and 19% on Mo, which may be the fit's error or a real instability.", "With the imaginary modes simply left out, phono3py gives 0.75 W/(m K) at 300 K, as a mean over directions, with principal values from 0.66 to 0.79. That is by relaxation times and tunnelling, and without four-phonon scattering. It may be far off, and counts as no value. In our test in DFT, five real crystals with modes of up to 110i cm⁻¹ came out at 0.3 to 1.9 times their measured conductivities.", "In its harmonic spectrum, by frozen waves, a mode at Γ or on the zone's boundary is too soft, beside the calculation's noise, to be sure of its frequency or that it's real.", "The remaining notes are on the crystal's structure and ground state.", "The crystal lies 29 meV per atom above another structure of this formula, one from the Materials Project in space group Pccm.", "Without spin–orbit coupling, a wide gap in r²SCAN of an oxide of Bi is typically within about 10% of the measured edge of absorption."]}, "run_times": {"this_property": ["Drawing of randomly displaced supercells: 2 s on 4 vCPUs (AMD EPYC).", "r²SCAN single point, 48 runs: from 6 s to 22 s (both of those: 60 atoms, 4 k-points) on 16 vCPUs, summing to 9.5 min.", "r²SCAN single point, 74 runs: from 13 s (36 atoms, 4 k-points) to 43 s (36 atoms, 2×2×2 k-mesh) on 4 vCPUs (Intel Xeon), summing to 33 min.", "r²SCAN DFPT permittivity and Born charges with their ground state (12 atoms, 36 k-points, further k-points of its own for the field's response): 6 s on 16 vCPUs (AMD EPYC).", "phono3py, harmonic phonons, after a fit of force constants to given forces (12 atoms, 847 q-points): 46 s on 16 vCPUs (Intel Xeon).", "phono3py, phonon Boltzmann transport by relaxation times with three-phonon scattering, after a fit of force constants to given forces (12 atoms, 847 q-points): 3.2 min on 16 vCPUs (Intel Xeon).", "Together these used 5.8 vCPU-hours."]}}